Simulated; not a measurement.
{"fragment": "O", "formula": "O", "covered_by": "hfac*, 3 in the cell, or 1.7 a nm²", "abbreviations": {"hfac": "hexafluoroacetylacetonate, C5HO2F6"}, "face": "Rh(211)", "about": "Part of a network of reactions for the thermal atomic layer deposition of Rh on itself. The slab was cut from the crystal at rev-vdW-DF2's lattice (a = 3.811 Å), and is 8.4 Å thick, with its lowest 50% of atoms held. It has (111) terraces three atoms wide, between (100) steps. In rev-vdW-DF2's tests of this slab with Cl, CO and an adatom, a finer k-mesh than the energies' moved an energy of adsorption by up to 0.02 eV (1.3%), a wider cell (where the site was the same) by 0.006 eV (0.4%), and more held layers by 0.03 eV (1.7%), where the percentages are of those energies' mean size. The clean slab has no moment in rev-vdW-DF2, but r²SCAN+rVV10 has a magnetic state that is 2 meV an atom lower, which isn't used.", "method": "Plane-wave PAW DFT in our DFT code. rev-vdW-DF2 made the structures and vibrations, from starts that learned potentials proposed, and r²SCAN+rVV10, optB88-vdW and RPBE are single points on those structures. optB88-vdW is close kin to rev-vdW-DF2, so their agreement shows little. RPBE has no dispersion, so it binds large fragments too weakly, to the slab and to each other. A star marks what is adsorbed. Energies are electronic, with no zero-point energy unless they say so. PET-MAD ran with D3 dispersion. The slab is Rh120, with its lowest 60 atoms held, in a cell of 1.78 nm² by 27.5 Å, with a dipole correction. Its k-mesh is 2×2 shifted for structures and 2×2 shifted for energies, which are extrapolated from a Gaussian smearing of 0.2 eV. Each energy had a search for lower electronic states. rev-vdW-DF2's also tested for a magnet, and the other methods have spin only where it found one. In a bond or a structure the slab's atoms are marked (s) and the layer's (l), and z is from the slab's highest atom under the layer alone. Atoms count as bonded within 1.22 times the sum of their covalent radii plus 0.1 Å, and hollows of different stacking aren't told apart. Wavenumbers are with the slab held still, so by the reduced mass the stretch of a bond to one of its atoms is too low, by up to about half where that atom is much the lighter. The layer is held still too, so the stretch of a heavy atom's bond to one of its light atoms can be several times too low. The layer's copies are spectators, and whatever the equation names is added to them. Every structure has that same count, which stay whole on the slab but are arranged anew, and its energy is taken against the layer alone, as its own search arranged it, which needn't be the lowest way. What is added can squeeze the spectators into the rest of a small cell, which can cost more than on a wide face at this coverage. Only a metal atom that is added, bare or in a complex, may bond to spectators, and not if one of its ligands is their like. Any other bond to one counts as another species, and so as another step. Whether such a layer would form, or last at a process's temperature, isn't tested here.", "the_layer_alone_in_rev-vdW-DF2": {"copies_by_their_bonds": {"C to 1 Rh (×2); O to 1 Rh (×2)": 3}}, "known_errors": ["Against 9 binding energies of H, O and small molecules on Ru, Rh and Ir, derived from measurements, the mean absolute error was 0.33 eV (29% of the mean size) in rev-vdW-DF2, 0.49 (43%) in r²SCAN+rVV10, 0.33 (29%) in optB88-vdW and 0.29 (25%) in RPBE. In rev-vdW-DF2, all of them were too strong. RPBE's error is mostly that of NH₃ and two alkanes, which it binds too weakly or not at all. In rev-vdW-DF2, 7 differences between them of over 0.2 eV (0.61 on average) were 25% off, and 100% had the right sign. So rev-vdW-DF2 missed our pass mark (0.2 eV and 25%, with differences under 50% off and 85% right in sign). Trends between faces are barely tested. No measured case had a halogen, a precursor or a large ligand, or was on Mo or a compound.", "That check is of clean faces. Among spectators only two values were checked, water's binding among O on Ru and CO's barrier to burning among O on Rh (with 0.44 of a layer, against the measured 0.5), and the mean absolute error was 0.18 eV (20% of the mean size) in rev-vdW-DF2, 0.33 (37%) in r²SCAN+rVV10, 0.18 (21%) in optB88-vdW and 0.27 (30%) in RPBE. These are too few for a pass.", "A lower arrangement may exist. A fragment that is no step's reactant has seldom had such a start.", "Of 161 random states and tops on covered faces, a search twice as long from another seed found one lower by over 0.1 eV for 29 (18%), by 1.12 eV at most, and only a higher one for 25. It found one for 1 of the 2 that had none.", "In 14 random cases with no spin in the narrower cells, VASP's r²SCAN+rVV10 gave the saddles' heights over their two ends within 0.008 eV of this program's on average (1.0% of their mean size), and 0.04 eV at worst."], "search": "The learned potential PET-MAD relaxed 56 starts, and then 32 changes to the lowest. Another learned potential relaxed the lowest again. DFT relaxed 4 of the proposed structures.", "reaction": "H2O(g) → O* + H2(g)", "its_energy_eV": {"covered": {"rev-vdW-DF2": 0.12, "r²SCAN+rVV10": 0.15, "optB88-vdW": 0.05, "RPBE": 0.39, "range": "0.34 eV, 192% of their mean size (0.10 eV without RPBE)", "signs": "agree"}, "clean": {"rev-vdW-DF2": 0.09, "r²SCAN+rVV10": 0.11, "optB88-vdW": 0.03, "RPBE": 0.37}}, "rise_from_the_clean_face_eV": {"rev-vdW-DF2": 0.03, "r²SCAN+rVV10": 0.05, "optB88-vdW": 0.02, "RPBE": 0.02, "range": "0.03 eV, of values near zero (0.03 eV without RPBE)", "signs": "too near zero to tell"}, "in_rev-vdW-DF2": {"bonded": "O to 2 Rh", "bonded_on_the_clean_face": "O to 2 Rh", "bonds_to_the_slab_Å": {"O1–Rh(s)": [1.87, 1.87]}, "bader_charge_e": -0.69, "work_function_eV": {"the_layer_alone": 5.8, "with_it": 5.89}, "wavenumbers_cm-1": "129 460 547", "to_the_nearest_spectators_Å": ["O1–F(l) 3.38", "O1–O(l) 4.43", "O1–F(l) 4.51"], "structure_Å": "O1 0.00 0.00 1.25; Rh(s) -0.52 1.31 0.02; Rh(s) 0.03 -1.40 0.01; F(l) 1.66 2.21 3.20; O(l) 0.35 -4.35 2.00; F(l) -3.25 -3.06 1.89"}, "notes": ["Some of the clean face's values are from a cell of another width."], "run_times": ["a search for a fragment's layers with the learned potential PET-MAD (218 atoms): 7,872 s on 16 vCPUs (AMD EPYC).", "anneals by molecular dynamics, and relaxations with a learned potential, and not DFT (162 atoms): 142 s on one shared H100.", "relaxations with a learned potential, and not DFT, 2 runs (162 to 163 atoms): 3 to 4 s each on one shared H100.", "rev-vdW-DF2 relaxation of a slab in our DFT code, 9 runs (162 to 163 atoms): 321 to 901 s each on 16 vCPUs (AMD EPYC).", "rev-vdW-DF2 single point on a slab in our DFT code, with a search for lower electronic states, 4 runs (162 to 163 atoms): 86 to 850 s each on 16 vCPUs (AMD EPYC).", "a search for a fragment's poses with the learned potential PET-MAD (121 atoms): 64 s on 16 vCPUs (Intel Xeon).", "a search for a fragment's poses among spectators with the learned potential PET-MAD (163 atoms): 628 s on 16 vCPUs (AMD EPYC).", "r²SCAN+rVV10 single point on a slab in our DFT code, with a search for lower electronic states, 2 runs (162 to 163 atoms): 389 to 538 s each on 16 vCPUs (AMD EPYC).", "optB88-vdW single point on a slab in our DFT code, with a search for lower electronic states, 2 runs (162 to 163 atoms): 122 to 151 s each on 16 vCPUs (AMD EPYC).", "RPBE single point on a slab in our DFT code, with a search for lower electronic states, 2 runs (162 to 163 atoms): 92 to 112 s each on 16 vCPUs (AMD EPYC).", "rev-vdW-DF2 force constants of an adsorbate by finite differences in our DFT code (163 atoms): 396 s on 16 vCPUs (AMD EPYC)."]}